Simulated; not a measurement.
{"formula": "SrCa3Cu2O6", "space_group": "Cm", "property": "phonon spectrum", "method": {"name": "harmonic phonons by finite displacements in r²SCAN", "program": "The DFT code for the forces and phonopy 4.13 for the interpolation, with our own scripts for the force constants and sums", "known_error": "In our tests of r²SCAN on magnetic insulators, mostly with a U, the highest optical frequency at Γ, without any longitudinal shift, was typically 1% from the measured one and at worst 35% (17 crystals), and the entropy, which lacks the spins' part, up to 22% too low (4)."}, "notes": ["The force constants are from frozen waves at 12 distinct wavevectors, on a superlattice that is at least 13 Å across.", "Its magnetic state has less symmetry than its space group, as has any distortion that comes with it, which can split modes, and where it makes two kinds of one named point, the softer is listed.", "The LO–TO splitting is from Born charges and ε∞ found by perturbation theory with PBEsol+U, on the crystal as relaxed in PBEsol+U, with a U of 7 eV on Cu, so the longitudinal modes and the highest frequency are less sure than the rest.", "The optical frequencies at Γ are without the shift of the longitudinal modes.", "The sums over the modes are given whether or not the crystal survives to each temperature, and leave out anharmonicity, thermal expansion and the spins' part.", "An instability between the calculated wavevectors could be missed, as could a weak one to a uniform strain.", "The Debye temperature is that of a Debye spectrum with the same mean frequency, and can lie far from the usual one, which rests on the sound waves.", "The dispersion's lines are in the reciprocal axes of the conventional cell, and run from Γ up to the wave that doubles the primitive cell. A point with * is interpolated, which is least sure for the lowest branches, and can make a real mode imaginary. At ζ = 0 the longitudinal modes have their shift for that direction. The moments make some equivalent directions unlike. Each line is only one of those, and its indices don't say which.", "Wavevectors q are in the reciprocal axes of the conventional cell.", "The remaining notes are on the crystal's structure and ground state.", "r²SCAN can choose the wrong magnetic order, or give one to a crystal that really has none."], "caution": "The crystal's structure or ground state is in some doubt; see the notes after the results.", "structure": {"cell": {"a": 12.707, "b": 3.81, "c": 6.638, "beta": 105.09}, "sites": [["Sr", "2a", 0, 0, 0], ["Ca", "2a", -0.0013, 0, 0.4995], ["Ca", "2a", 0.2966, 0, 0.1508], ["Ca", "2a", 0.2977, 0, 0.6468], ["Cu", "2a", 0.6478, 0, 0.8145], ["Cu", "2a", 0.6495, 0, 0.334], ["O", "2a", 0.1521, 0, 0.3342], ["O", "2a", 0.151, 0, 0.816], ["O", "2a", 0.4887, 0, 0.2563], ["O", "2a", 0.4881, 0, 0.7321], ["O", "2a", 0.8043, 0, 0.9033], ["O", "2a", 0.8082, 0, 0.4039]], "relaxed_in": "r²SCAN", "starting_structure": "a calculated one from the Materials Project"}, "values": {"has_imaginary_modes": false, "highest_frequency_cm-1": 664, "optical_frequencies_at_gamma_cm-1": [120, 133, 142, 142, 150, 162, 163, 181, 183, 187, 194, 213, 229, 247, 280, 286, 290, 305, 311, 313, 324, 339, 361, 361, 383, 393, 410, 462, 476, 510, 544, 626, 631], "highest_longitudinal_frequency_at_gamma_cm-1": 664, "frequencies_at_zone_boundary_cm-1": {"q = (0, 0, 1/2)": [75, 84, 85, 91, 125, 129, 147, 169, 173, 177, 191, 194, 210, 218, 242, 249, 251, 270, 275, 282, 305, 307, 315, 321, 349, 352, 375, 397, 414, 440, 475, 487, 512, 549, 627, 630], "q = (1, 0, 0)": [77, 98, 101, 120, 124, 138, 148, 156, 158, 165, 173, 179, 189, 203, 210, 222, 234, 263, 284, 288, 298, 305, 311, 323, 349, 361, 362, 383, 395, 432, 468, 516, 553, 599, 626, 631], "q = (1, 0, 1/2)": [99, 109, 114, 115, 135, 144, 150, 154, 175, 175, 190, 193, 202, 216, 234, 239, 248, 262, 268, 280, 305, 309, 314, 316, 345, 353, 357, 362, 414, 420, 494, 517, 535, 570, 627, 630], "q = (1/2, 1/2, 0)": [101, 128, 136, 145, 148, 162, 173, 181, 188, 190, 201, 207, 224, 227, 234, 238, 241, 266, 270, 273, 277, 287, 315, 317, 327, 337, 380, 396, 408, 421, 421, 479, 491, 524, 569, 581], "q = (1/2, 1/2, 1/2)": [132, 143, 149, 152, 166, 172, 179, 183, 189, 193, 196, 202, 223, 225, 233, 239, 248, 261, 272, 280, 284, 289, 298, 307, 320, 331, 379, 389, 418, 420, 452, 460, 488, 518, 571, 579]}, "dispersion_cm-1": {"(ζ, 0, 0)": {"ζ = 0": [0, 0, 0, 120, 133, 142, 142, 150, 162, 163, 181, 183, 187, 193, 213, 229, 267, 281, 290, 292, 305, 311, 313, 324, 339, 361, 361, 384, 396, 433, 467, 509, 521, 610, 626, 631], "ζ = 1/2*": [43, 62, 98, 125, 126, 133, 140, 150, 154, 164, 167, 181, 191, 200, 218, 230, 253, 275, 284, 289, 302, 305, 320, 323, 345, 351, 361, 387, 397, 433, 469, 513, 534, 606, 626, 631], "ζ = 1": [77, 98, 101, 120, 124, 138, 148, 156, 158, 165, 173, 179, 189, 203, 210, 222, 234, 263, 284, 288, 298, 305, 311, 323, 349, 361, 362, 383, 395, 432, 468, 516, 553, 599, 626, 631]}, "(0, ζ, 0)": {"ζ = 0": [0, 0, 0, 120, 133, 142, 142, 150, 162, 163, 182, 183, 187, 213, 221, 229, 247, 280, 286, 290, 305, 311, 316, 325, 361, 361, 383, 387, 393, 410, 462, 476, 510, 544, 626, 664], "ζ = 1/2*": [101, 128, 138, 143, 146, 163, 172, 184, 188, 198, 200, 209, 212, 228, 233, 239, 244, 258, 270, 274, 285, 286, 311, 319, 328, 341, 379, 383, 405, 421, 449, 464, 486, 529, 569, 581], "ζ = 1": [77, 98, 101, 120, 124, 138, 148, 156, 158, 165, 173, 179, 189, 203, 210, 222, 234, 263, 284, 288, 298, 305, 311, 323, 349, 361, 362, 383, 395, 432, 468, 516, 553, 599, 626, 631]}, "(0, 0, ζ)": {"ζ = 0": [0, 0, 0, 120, 133, 142, 145, 150, 163, 181, 182, 185, 193, 195, 213, 232, 249, 281, 287, 301, 311, 313, 324, 339, 359, 361, 373, 393, 400, 445, 467, 493, 510, 549, 626, 631], "ζ = 1/4*": [41, 46, 78, 113, 115, 144, 146, 162, 163, 178, 189, 192, 197, 209, 221, 242, 256, 272, 281, 291, 301, 314, 323, 340, 342, 358, 374, 397, 407, 443, 470, 491, 511, 549, 626, 630], "ζ = 1/2": [75, 84, 85, 91, 125, 129, 147, 169, 173, 177, 191, 194, 210, 218, 242, 249, 251, 270, 275, 282, 305, 307, 315, 321, 349, 352, 375, 397, 414, 440, 475, 487, 512, 549, 627, 630]}}, "density_of_states": {"bin_width_cm-1": 40, "percent_of_modes": [0, 1, 4, 12, 14, 12, 11, 12, 6, 6, 6, 4, 3, 3, 2, 3, 0]}, "mean_frequency_cm-1": 291, "mean_frequency_by_element_cm-1": {"Sr": 164, "Ca": 217, "Cu": 231, "O": 369}, "debye_temperature_of_the_mean_frequency_K": 558, "widest_gap_cm-1": 0, "zero_point_energy_meV_per_atom": 54.1, "vibrational_free_energy_meV_per_atom": {"50 K": 54, "100 K": 53, "200 K": 43, "298 K": 25, "600 K": -70, "1000 K": -253}, "vibrational_entropy_J_per_K_mol_atoms": {"50 K": 0.9, "100 K": 4.7, "200 K": 14.0, "298 K": 21.7, "600 K": 37.5, "1000 K": 49.8}, "isochoric_heat_capacity_J_per_K_mol_atoms": {"50 K": 2.6, "100 K": 9.2, "200 K": 17.4, "298 K": 20.8, "600 K": 23.8, "1000 K": 24.5}, "isochoric_specific_heat_at_298_K_J_per_g_K": 0.58, "mean_on_site_force_constant_N_per_m": {"Sr": 160, "Ca": 122, "Cu": 254, "O": 145}, "rms_displacement_along_one_axis_at_298_K_Å": {"Sr": 0.069, "Ca": 0.077, "Cu": 0.068, "O": 0.084}, "rms_displacement_along_one_axis_at_0_K_Å": {"Sr": 0.037, "Ca": 0.047, "Cu": 0.038, "O": 0.058}, "rms_displacement_by_axis_at_298_K_Å": {"Sr": {"a": 0.065, "b": 0.072, "c": 0.07}, "Ca": {"a": 0.07, "b": 0.084, "c": 0.077}, "Cu": {"a": 0.064, "b": 0.057, "c": 0.082}, "O": {"a": 0.076, "b": 0.078, "c": 0.097}}}, "ground_state": {"method": "r²SCAN", "program": "dft", "energy_above_hull_meV_per_atom": 11, "magnetic_order": "antiferromagnetic"}, "notes_on_the_results": {"notes": ["The zone's boundary is listed only where a wave doubles the cell. The softest mode there has 41% of its kinetic energy on Sr, 25% on Cu, 17% on O and 16% on Ca, and moves the atoms mostly along b. Sr moves furthest.", "The spectrum has no gap wider than 6 cm⁻¹.", "The forces are those of its calculated antiferromagnetic order at 0 K.", "The remaining notes are on the crystal's structure and ground state.", "Without a U, the gap in r²SCAN of a compound with moments on an open d shell can be several times too narrow."]}, "run_times": {"this_property": ["r²SCAN single point, 469 runs (spin-polarised): from 10 s (24 atoms, 96 k-points) to 4.2 min (48 atoms, 48 k-points) on 16 vCPUs, summing to 12 h.", "PBEsol+U single point, 3 runs (24 atoms, spin-polarised): from 14 s (36 k-points) to 67 s (140 k-points) on 16 vCPUs (Intel Xeon), summing to 1.9 min.", "PBEsol+U single point, 2 runs (24 atoms, 18 k-points, spin-polarised, light settings): 26 to 41 s each on 4 vCPUs (Intel Xeon).", "PBEsol+U search for the lowest filling of the orbitals, 2 runs (24 atoms, 12 k-points, spin-polarised, light settings): 33 s each on 4 vCPUs (Intel Xeon).", "PBEsol+U relaxation (24 atoms, 36 k-points, spin-polarised, 5 steps): 24 s on 16 vCPUs (Intel Xeon).", "PBEsol+U single point with band energies, 4 runs (24 atoms, 140 k-points, spin-polarised): from 64 s (bands at 102 k-points) to 1.7 min (bands at 30 k-points) on 16 vCPUs, summing to 6.1 min.", "PBEsol+U DFPT permittivity and Born charges with their ground state (24 atoms, 80 k-points, further k-points of its own for the field's response, spin-polarised): 9.3 min on 16 vCPUs (Intel Xeon).", "phonopy, phonon spectrum and thermal properties from given force constants (12 atoms): 6 s on 4 vCPUs (AMD EPYC).", "phonopy, phonon density of states from given force constants (12 atoms): 4 s on 4 vCPUs (AMD EPYC).", "phonopy, phonon dispersion from given force constants (12 atoms): 2 s on 4 vCPUs (AMD EPYC).", "Together these used 201 vCPU-hours."]}}